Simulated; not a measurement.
{"formula": "CdO", "space_group": "Fm-3m", "property": "the optical frequencies, with the atoms that move in each", "method": {"name": "lattice dynamics at Γ, starting from the crystal as relaxed in PBE+D3", "program": "our DFT code", "run_in": "PBE+D3", "as_run": ["Our DFT code calculated the vibrations at Γ by perturbation theory in PBE+D3, for the relaxed crystal."], "in_general": "The harmonic frequencies at the zone centre of the primitive cell are calculated in the ground state's own method and magnetic order, for a metal or an insulator. They leave out the longitudinal shift, anharmonicity and the rest of the zone, so they can't show that a crystal is stable. Against 15 or more crystals' measurements, r²SCAN's and HSE06's highest frequency was typically 2 or 3% off, more if soft. Our DFT code gives the force constants, or VASP the forces on displaced atoms, from which our own scripts take them. The scripts impose the crystal's symmetry and the acoustic sum rule, and find the modes."}, "notes": ["Our DFT code calculated the vibrations at Γ by perturbation theory in PBE+D3, for the relaxed crystal."], "values": {"lowest_optical_vibration_at_Γ_in_cm⁻¹": 249, "highest_vibration_at_Γ_without_the_longitudinal_shift_in_cm⁻¹": 249}, "structure": {"cell": {"a": 4.727}, "sites": [["Cd", "4a", 0, 0, 0], ["O", "4b", 0.5, 0.5, 0.5]], "relaxed_in": "PBE+D3", "starting_structure": "a measured one from the Crystallography Open Database"}, "notes_on_the_results": {"notes": ["Optical vibrations at Γ in cm⁻¹: 249 (×3). Its kinetic energy is 88% O and 12% Cd.", "Each element's frequency in cm⁻¹, if one of its atoms moved in every primitive cell, all in step, with the other atoms held, as a root mean square over sites and directions: Cd 88 and O 233. That leaves out the forces between an atom and its own copies, the nearest 3.3 Å away, so an atom that moved alone could be far faster. The root mean square of all the frequencies at Γ, with the three acoustic ones as zero, is 176 cm⁻¹."]}, "run_times": {"this_calculation": ["Our DFT code, PBE+D3 DFPT Γ-point phonons with their ground state (2 atoms, 20×20×20 k-mesh): 31 s on 4 vCPUs (AMD EPYC)."]}}